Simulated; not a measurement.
{"formula": "K2Ba(SO4)2", "space_group": "R-3m", "property": "relaxed structure and formation energy", "method": {"name": "r²SCAN", "program": "dft", "known_error": "On oxides and halides in our tests, it missed measured formation enthalpies by 0.07 eV per atom and volumes by 1% on average. Its competing phases and elements may have used any of our builds. Put on one zero, their energies agreed within 0.13 meV per atom in nine of ten, but about one magnetic run in fifty ended in another state."}, "notes": ["A learned potential took the relaxation's first steps, and DFT finished it. No distortion of lower symmetry was looked for, except any that an order of spins or orbitals brings, so the crystal may be unstable against one.", "The hull is built from a list of measured and predicted phases of these elements, in the same method. Most of those were relaxed by a learned potential and then loosely by DFT, which in a few left the potential's cell as it was.", "A label such as O1 counts that element's sites, in the structure's order.", "The formation energy is relative to bcc K, bcc Ba, orthorhombic S₈ and O₂ molecules.", "Our list of phases has no other structure of this formula, so none was compared.", "The gap in r²SCAN is typically 20 to 30% too narrow, by our tests."], "structure": {"cell": {"a": 5.531, "c": 21.504}, "sites": [["K", "6c", 0, 0, 0.202], ["Ba", "3a", 0, 0, 0], ["S", "6c", 0, 0, 0.4071], ["O", "6c", 0, 0, 0.3381], ["O", "18h", 0.1461, 0.8539, 0.5698]], "relaxed_in": "r²SCAN", "before_relaxation": {"source": "a calculated one, made by putting other elements into a structure from the Materials Project or the Crystallography Open Database and relaxing it with the learned potential PET-OMat", "space_group": "R-3m", "cell": {"a": 5.665, "c": 21.799}, "sites": [["K", "6c", 0, 0, 0.2045], ["Ba", "3a", 0, 0, 0], ["S", "6c", 0, 0, 0.4059], ["O", "6c", 0, 0, 0.3374], ["O", "18h", 0.1439, 0.8561, 0.5712]]}}, "values": {"formation_energy_eV_per_atom": -2.238, "energy_above_hull_meV_per_atom": 0, "cohesive_energy_eV_per_atom": 4.73, "band_gap_eV": 6.73, "gap_is_direct": true, "least_direct_gap_eV": 6.73, "density_g_per_cm3": 3.56, "volume_Å3_per_atom": 14.61, "magnetic_order": "none", "dimensions_of_bonding": 3, "is_polar": false, "nearest_neighbours_Å": {"S–O": 1.48, "Ba–O": 2.75, "K–O": 2.87}, "neighbours": {"K": "10 O (6 at 2.87, 3 at 2.89 and 1 at 2.93 Å)", "Ba": "12 O (6 at 2.75 and 6 at 3.19 Å)", "S": "4 O (3 at 1.48 and 1 at 1.49 Å)", "O1": "1 S at 1.49 Å, 1 K at 2.93 Å and 3 Ba at 3.19 Å", "O2": "1 S at 1.48 Å, 1 Ba at 2.75 Å and 3 K (2 at 2.87 and 1 at 2.89 Å)"}, "shortest_distances_of_other_pairs_Å": {"K–K": 3.54, "Ba–S": 3.57}, "lowest_mixture_of_other_formulas": [{"formula": "K2SO4", "space_group": "Pnma", "share_of_atoms": 0.538, "formation_energy_eV_per_atom": -2.047, "structure_is_from": "the Materials Project"}, {"formula": "BaSO4", "space_group": "Pnma", "share_of_atoms": 0.462, "formation_energy_eV_per_atom": -2.453, "structure_is_from": "the Materials Project"}], "energy_above_that_mixture_meV_per_atom": -4}, "notes_on_the_results": {"notes": ["Through its 12 O, Ba shares edges with 6 Ba and 6 S. Through its 4 O, S shares edges with 3 Ba. That count leaves out K.", "The relaxed crystal is itself among the listed phases, one from OQMD.", "No moments survive from a start with parallel spins.", "The band gap is direct, at Γ."]}, "run_times": {"relaxation_and_ground_state": ["The learned potential PET-MAD, first guess at the structure, which DFT may not use (13 atoms): 13 s on 4 vCPUs (AMD EPYC).", "r²SCAN single point, 2 runs (13 atoms): 7 s (196 k-points) and 10 s (4×4×4 k-mesh, spin-polarised) on 4 vCPUs (AMD EPYC).", "r²SCAN relaxation (13 atoms, 4×4×4 k-mesh, 6 steps): 9 s on 4 vCPUs (AMD EPYC).", "r²SCAN single point with band energies, 2 runs (13 atoms, 4×4×4 k-mesh): 7 s (bands at 50 k-points) and 11 s (bands at 3 k-points) on 4 vCPUs.", "Together these used 3.8 vCPU-minutes."]}}